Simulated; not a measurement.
{"formula": "Pt4Cu3Ge", "space_group": "I4/mmm", "property": "optical response and colour of a metal", "method": {"name": "r²SCAN", "program": "dft", "known_error": "In our tests on 21 metals, its reflectance near 633 nm missed the measured one by 4 percentage points in the median, but by 19 to 28 in copper, TiN and AuAl₂, and in an earlier test by 38 in VN."}, "notes": ["The spectrum is that of independent particles, without local fields or spin–orbit coupling. The free electrons' damping isn't calculated, but taken as 0.1 eV. The transitions between bands are smeared by 0.1 eV, and their lifetimes, which would smooth peaks and dips, are left out.", "A reflectance is a flat surface's at normal incidence, and the colour is that of its mirror reflection in daylight. They and ε are means over polarisations. The film is free-standing and has that mean ε, and the sunlight is AM1.5G. The sphere is far smaller than the wavelength, and a value for a range is a mean over photon energy.", "r²SCAN puts the filled d bands of Cu too high, so any transitions from them begin too low, in a true metal by some tenths of an eV.", "The lowest plasmon is taken as the first energy at which ε₁ rises through zero with an ε₂ under 2, or under 5 if that zero is sharp."], "values": {"unscreened_plasma_energy_of_free_electrons_eV": 6.41, "least_unscreened_plasma_energy_over_polarisations_eV": 5.86, "polarisation_of_plasmon_and_onset": "along c", "lowest_plasmon_eV": null, "interband_onset_eV": null, "reflectance_percent": {"450 nm": 56, "550 nm": 56, "633 nm": 58, "650 nm": 58}, "permittivity_at_633_nm": {"ε1": -1.8, "ε2": 22}, "interband_ε2": {"0.5 eV": 23, "0.75 eV": 20, "1 eV": 22, "1.25 eV": 21, "1.5 eV": 19, "2 eV": 21, "3 eV": 13, "5 eV": 6.4}, "plasmonic_quality_−ε1/ε2_at_633_nm": 0.08, "colour_CIELAB": {"L*": 80, "a*": 2, "b*": 1, "C*": 3}, "sunlight_absorbed_by_an_opaque_piece_percent": 37, "daylight_through_a_10_nm_film_percent": 23, "width_of_hyperbolic_range_eV": 0.0, "absorption_of_a_small_sphere_in_water_um2_per_um3": {"400 to 700 nm": 16, "700 to 1350 nm": 5.4}, "mean_interband_ε2_from_800_to_2500_nm": 21}, "structure": {"cell": {"a": 3.998, "c": 13.744}, "sites": [["Pt", "8g", 0, 0.5, 0.1233], ["Cu", "2a", 0, 0, 0], ["Cu", "4e", 0, 0, 0.2489], ["Ge", "2b", 0, 0, 0.5]], "relaxed_in": "r²SCAN", "starting_structure": "a calculated one from the Alexandria database"}, "ground_state": {"method": "r²SCAN", "program": "dft", "energy_above_hull_meV_per_atom": 6, "magnetic_order": "none"}, "notes_on_the_results": {"notes": ["The free electrons' plasma energy is 6.41 eV (5.9 across c and 7.4 along c). The plasmon is given for light polarised along c, where the crystal conducts best. That polarisation's ε₁ first rises through zero at 4.99 eV, but with an ε₂ of 5.7 that is too damped to count as a plasmon. That polarisation has no plasmon up to 24 eV.", "For light polarised along c, the ε₂ of the transitions between bands is already over 1 at 0.3 eV, the lowest energy that is looked at, so no onset is given.", "At 633 nm, by axis, ε is 0.94 + 25i across c and −7.3 + 15i along c. Depending on the polarisation, it reflects 57% across c and 61% along c, a contrast of 4 points.", "The absorption of a small sphere of it in water has no strong, clear peak between 0.5 and 5 eV, but rises to 66 μm² per μm³ by 5 eV. The sphere's plasmon needs ε₁ near −3.5 and a small ε₂.", "From 1.45 eV to 1.98 eV, ε₁ is negative for one polarisation and positive for another, and that is the widest of several such stretches. But to count as hyperbolic it has to be larger in size than ε₂ in both, and no such range is 0.05 eV wide. Within that stretch it comes nearest at 1.60 eV, where ε is 2.4 + 23i across c and −13 + 16i along c."]}, "run_times": {"this_property": ["r²SCAN single point with independent-particle optics (8 atoms, 512 k-points, 55 empty bands): 26 min on 4 vCPUs (AMD EPYC)."]}}